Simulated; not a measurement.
{"formula": "SrSnF6", "space_group": "Fm-3m", "property": "surface energy and band edges", "of": {"face": "(1 0 0)", "termination": "F, with SrSnF4 at 1.97 Å beneath it as cut"}, "method": {"name": "r²SCAN on a slab, with HSE06 for the band edges that are marked so", "program": "dft", "known_error": "In our tests on ten faces, ionisation energies were on average 0.4 eV off in HSE06 and 0.8 in r²SCAN, and up to 1.1 and 1.7 too low (MgO), and seven faces' affinities 0.3 and 0.4 eV off on average, and up to 0.9 and 1.2; the surface energy is untested."}, "notes": ["The band edges are the crystal's own, and leave out the face's states in the gap.", "The cut breaks 5.2 Sr–F (2.41 Å) bonds per nm², for the two new faces together.", "The slab is bare and stoichiometric. A learned potential (PET-OMat) chose its cut and starting positions, from which r²SCAN relaxed it, with its middle held. A reconstruction may have been missed.", "The values leave out spin–orbit coupling.", "The remaining notes are on the crystal's structure and ground state.", "The gap of a halide in r²SCAN is typically 25 to 35% too narrow, by our tests."], "caution": "Some of these results are doubtful; see the notes after them.", "values": {"surface_energy_J_per_m2": 0.31, "ionisation_energy_eV": 10.16, "electron_affinity_eV": 3.46, "ionisation_energy_hse06_eV": 11.33, "electron_affinity_hse06_eV": 3.24, "gap_at_face_eV": 5.96, "filled_surface_states_above_valence_top_eV": 0.74, "tensile_surface_stress_averaged_over_directions_N_per_m": 0.4, "outer_atoms_move_out_from_slab_middle_A": {"F": -0.01}}, "structure": {"cell": {"a": 8.756}, "sites": [["Sr", "4a", 0, 0, 0], ["Sn", "4b", 0.5, 0.5, 0.5], ["F", "24e", 0.275, 0, 0]], "relaxed_in": "r²SCAN", "starting_structure": "a calculated one, made by putting other elements into a structure from the Materials Project or the Crystallography Open Database and relaxing it with the learned potential PET-OMat", "slab": {"atoms": 40, "thickness_A": 21.9, "surface_cell": {"a": 6.19, "b": 6.19, "gamma": 90.0}}}, "ground_state": {"method": "r²SCAN", "program": "dft", "energy_above_hull_meV_per_atom": 16, "magnetic_order": "none"}, "notes_on_the_results": {"notes": ["The gap is wider than any in our tests, so the band edges may be off by more than in those.", "The remaining notes are on the crystal's structure and ground state.", "The crystal lies 16 meV per atom above another structure of this formula, one from our own calculations in space group P4_2/m."]}, "run_times": {"this_property": ["The learned potential PET-OMat, first guess at the structure, which DFT may not use (8 atoms): 12 s on 4 vCPUs (AMD EPYC).", "The learned potential PET-OMat, screening and relaxations of candidate slabs, 3 runs (at most 128 atoms): from 2.0 min (1 face) to 6.7 min (7 faces) on 16 vCPUs (AMD EPYC), summing to 11 min.", "r²SCAN relaxation in a fixed cell, 5 runs (cell with vacuum): from 8 s (24 atoms, 9 k-points, 3 steps) to 28 s (48 atoms, 6 k-points, 7 steps) on 16 vCPUs (AMD EPYC), summing to 92 s.", "r²SCAN single point, 8 runs: from 10 s (8 atoms, 96 k-points) to 44 s (40 atoms, 16 k-points, cell with vacuum) on 4 vCPUs (AMD EPYC), summing to 3.1 min.", "r²SCAN single point, 2 runs (48 atoms, cell with vacuum): 19 s (8 k-points) and 25 s (12 k-points) on 16 vCPUs (AMD EPYC).", "r²SCAN single point with band energies, 2 runs (cell with vacuum): 22 s (40 atoms, 16 k-points, bands at 10 k-points) and 42 s (48 atoms, 12 k-points, bands at 16 k-points) on 16 vCPUs (AMD EPYC).", "r²SCAN single point with band energies, 2 runs (8 atoms, bands at 1 k-point): 5 s (3×3×3 k-mesh) and 5 s (4×4×4 k-mesh) on 4 vCPUs (AMD EPYC).", "HSE06 single point (8 atoms, 3×3×3 k-mesh): 6 s on 16 vCPUs (AMD EPYC).", "HSE06 single point, 2 runs (4 k-points, cell with vacuum): 15 s (24 atoms) and 45 s (32 atoms) on 16 vCPUs (AMD EPYC).", "Together these used 4.3 vCPU-hours.", "These runs were for 3 cuts of its faces together."]}}